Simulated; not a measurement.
{"formula": "MgZn3S4", "space_group": "I-42m", "property": "point defect", "of": {"defect": "interstitial H"}, "method": {"name": "r²SCAN supercell at one k-point, searched from several starting structures in PBEsol, corrected for its size, and set against HSE06's band edges", "program": "VASP 6.6.1, with our DFT code for the band edges and the permittivity, and pydefect 0.10.1 for the correction", "known_error": "Hydrogen's levels were 0.07 eV from measured ones on average in eight semiconductors, though in wide gaps it came out deep where a shallow state is also seen; formation energies were 0.5 eV off for Schottky and Frenkel pairs, nearly all in halides, and a like calculation of neutral oxygen vacancies was 0.8 eV off."}, "notes": ["Charges from +1 to −1 were calculated, in a supercell of 48 atoms whose images lie 10.2 Å apart. There, at one mean-value k-point, away from Γ, VASP relaxed ten defect structures with PBEsol, and then, with r²SCAN, the best at each charge that the defect held. A relaxation stops, often at its first step in the second functional, once it is predicted to gain under 4 meV more in the first or 8 meV in the second, and that gain is counted. One that runs out of steps may have up to 50 meV left. The size correction (after Kumagai and Oba) uses a static permittivity of 7.9 to 8.0 by axis.", "H₂ is taken as no richer than at 1000 K and 1 bar, and all else is at 0 K. Steam and hydrogen's other gaseous compounds are counted only as solids at 0 K, so in a crystal that hydrogen reduces easily the true formation energy is higher.", "Only its likeliest places were calculated, so a lower one may have been missed. Only the nearest neighbours are listed, so longer bonds may be left out. HSE06 often makes so wide a gap too narrow, by a few tenths of an eV or, in the widest, by over 2 eV, so levels may lie further from one edge or both than is given, and one just inside the true gap may be missed. The edges' error also passes into the formation energies of charged states, and of those with a shallow or localised carrier.", "The remaining notes are on the crystal's structure and ground state.", "The gap in r²SCAN is typically 20 to 30% too narrow, by our tests."], "values": {"host_band_gap_eV": 3.62, "stable_charges": [1, -1], "transition_levels": [{"charges": "+1/-1", "above_valence_band_eV": 2.25, "below_conduction_band_eV": 1.37}], "formation_energy_with_fermi_level_at_valence_band_top_eV": {"+1": 0.16, "0": 2.97, "-1": 4.67}, "formation_energy_with_fermi_level_in_mid_gap_eV": 1.97, "growth_for_these_energies": {"favours_the_defect": "most", "chemical_potentials_from_elements_at_0_K_eV": {"H": -0.71}, "in_equilibrium_with": ["H₂ gas at 1000 K and 1 bar"]}}, "structure": {"cell": {"a": 5.459, "c": 10.907}, "sites": [["Mg", "2a", 0, 0, 0], ["Zn", "2b", 0, 0, 0.5], ["Zn", "4d", 0, 0.5, 0.25], ["S", "8i", 0.2423, 0.2423, 0.3718]], "relaxed_in": "r²SCAN", "starting_structure": "a calculated one from the Alexandria database"}, "ground_state": {"method": "r²SCAN", "program": "our DFT code", "energy_above_hull_meV_per_atom": 17, "magnetic_order": "none"}, "notes_on_the_results": {"notes": ["Aligned by the mean electrostatic potential, HSE06's valence-band top lies 0.46 eV below r²SCAN's, and its conduction-band bottom 0.16 eV above r²SCAN's, whose gap is 3.00 eV with the supercell's settings. Unless it is said below, a deep level stays put while those edges move, so its depth changes by that edge's shift.", "The level (+1/−1) takes more than one electron at once (negative U), and there the charge 0 lies 0.55 eV higher.", "At a charge of +1, it has 1 S at 1.36 Å, and one Zn atom has moved 0.7 Å away from it. At a charge of −1, it has 2 Zn at 1.77 to 2.15 Å and 1 Mg at 1.93 Å."]}, "run_times": {"this_property": ["Our DFT code, r²SCAN single point (8 atoms, 75 k-points): 7 s on 4 vCPUs (AMD EPYC).", "Our DFT code, HSE06 single point (8 atoms, 75 k-points): 20 s on 16 vCPUs (AMD EPYC).", "Our DFT code, r²SCAN single point with band energies (8 atoms, 147 k-points, bands at 4 k-points): 10 s on 4 vCPUs (AMD EPYC).", "Our DFT code, r²SCAN DFPT Γ-point phonons, permittivity and Born charges with their ground state (8 atoms, 5×5×5 k-mesh, further k-points of its own for the field's response): 21 s on 16 vCPUs (AMD EPYC).", "pydefect, finite-size charge corrections, 10 runs: 2 to 3 s each on 4 vCPUs (Intel Xeon), summing to 22 s.", "Its runs, timed or not, include those on the perfect crystal, and any on an element, but not those behind its hull of competing phases."]}}